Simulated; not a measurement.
{"formula": "Na4NiIn3O8", "space_group": "R-3m", "property": "band gap", "method": {"name": "HSE06, without phonons or spin–orbit coupling", "program": "dft", "known_error": "In our tests HSE06 and r²SCAN disagreed on which magnets are half-metals, as on Co₂MnSi and Co₂FeSi, and we have no test of one spin's gap against measurement."}, "notes": ["HSE06 exaggerates a metal's splitting of the spins, and can make a half-metal of one that really has no such gap, or no moments.", "The calculation keeps the crystal's symmetry, so it could miss a gap that needs orbitals or charges to order, or atoms to pair.", "The remaining notes are on the crystal's structure and ground state.", "r²SCAN+U can choose the wrong magnetic order, or give one to a crystal that really has none."], "caution": "The crystal's structure or ground state is in some doubt; see the notes after the results.", "values": {"band_gap_eV": 0.0, "gap_of_one_spin_eV": 4.05, "sizes_of_the_largest_moments_within_atomic_spheres_μB": {"Ni": 1.35}}, "structure": {"cell": {"a": 6.354, "c": 16.217}, "sites": [["Na", "3a", 0, 0, 0], ["Na", "9e", 0.5, 0, 0], ["Ni", "3b", 0, 0, 0.5], ["In", "9d", 0.5, 0, 0.5], ["O", "6c", 0, 0, 0.2391], ["O", "18h", 0.1592, 0.8408, 0.5695]], "relaxed_in": "r²SCAN+U (U = 2.4 eV on Ni)", "starting_structure": "a calculated one from the Alexandria database"}, "ground_state": {"method": "r²SCAN+U", "program": "dft", "energy_above_hull_meV_per_atom": 48, "band_gap_eV": 0.0, "magnetic_order": "ferromagnetic"}, "notes_on_the_results": {"notes": ["It is a half-metal in HSE06: the minority spin has a gap of 4.05 eV, with the Fermi level about 1.1 eV above the gap's lower edge.", "In r²SCAN+U it is a half-metal too.", "The remaining notes are on the crystal's structure and ground state.", "The ground state's Fermi level lies about 0.2 eV below a gap of about 2.3 eV, with 1 hole between them for every 16 atoms.", "The crystal comes out as a metal with its U, which suits insulators: a U favours moments, and an order of charges or orbitals that would open a gap can be missed."]}, "run_times": {"this_property": ["HSE06 single point with band energies, 2 runs (16 atoms, 108 k-points, bands at 8 k-points, spin-polarised): 1.8 to 3.0 min each on 16 vCPUs (Intel Xeon).", "PBEsol+U single point, 6 runs (16 atoms, 16 k-points, spin-polarised): 7 to 15 s each on 4 vCPUs (Intel Xeon), summing to 71 s.", "PBEsol+U search for the lowest filling of the orbitals (16 atoms, 16 k-points, spin-polarised, light settings): 32 s on 4 vCPUs (Intel Xeon).", "Together these used 84 vCPU-minutes."]}}